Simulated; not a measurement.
{"material": "amorphous Al₀.₉Y₀.₁O₁.₅ on GaN", "family": "amorphous insulators on GaN and silicon carbide", "design": {"channel": "GaN", "host": "Al", "guest": "Y", "share": 0.1, "nitrogen": 0}, "what": "one periodic stack of amorphous Al₀.₉Y₀.₁O₁.₅ and GaN(0001), with two interfaces", "formula": "Al45Ga120Y5H18N120O84", "method": "Quenched from the melt with the learned potential PET-MAD, and partly relaxed in r²SCAN with the channel's inner planes held. The barriers use this stack's line-up, HSE06 edges for the channel, and dielectric-dependent PBE0 edges for the vibrating glass. The channel is two mirrored halves, whose backs are capped with hydrogen and face each other across a gap.", "check_against_measurements": {"summary": "Barriers for holes were compared with 18 photoemission values from three groups, mostly of simple oxides on GaN. A change of insulator within one group's values was 0.63 eV off, against 1.03 eV for predicting no change, but among the metal oxides alone it was hardly better than predicting no change. Barriers for electrons failed the same check (1.6 eV off, no better than no change), and oxynitrides, the interface's own dipole and the other properties are unchecked.", "properties": {"barrier for holes": {"bar": "missed, with an error in a change of 0.63 eV, where 0.5 was allowed and predicting no change gives 1.03", "least_change_taken_as_resolved": "0.65 eV"}}, "failed": {"barrier for electrons": "an error in a change of 1.63 eV, against a bar of 0.50 and 1.60 for predicting no change"}}, "known_limit": "Against 12 measured cases on GaN and SiC, ten of this method's conduction edges were within about 0.8 eV, as often high as low. MgO's was about 3 eV too low, and that of an oxide of Al and Ti 1.5 eV too high. So a change in the barrier for electrons between insulators was no better than predicting none.", "caveats": ["By our own rule, a cell is partly crystallised if its cations' strongest Bragg peak is over half a perfect crystal's. Glassy ones have 0.15 to 0.4 of it, and some lie between.", "The hybrid's gaps of these glasses can miss those of real films by about 2 eV either way. Silica's is 9.9 eV against a measured 8.9 (Afanas'ev and Stesmans, 2000), and MgO's barriers on GaN are 2.3 eV for holes and 0.1 for electrons, against a measured 1.2 and 2.8 (Supardan and colleagues, 2019)."], "against_photoemission": "This very pair wasn't compared. In the check's Al₂O₃ on GaN, the insulator's conduction edge over the channel's valence edge is 0.13 eV above the median of 3 series of measurements (whose values span 0.8 eV), and the barrier for holes is within 0.1 eV of the median of 2 series of measurements (whose values span 0.8 eV). This design may miss by another amount.", "quench_ps": 13.8, "partly_crystallised": false, "strongest_bragg_peak_of_the_cations": 0.268, "barriers_ev": {"electrons": 2.125, "holes": 1.775}, "r2scan_gap_at_one_k_point_ev": 2.422, "largest_force_left_ev_angstrom": 0.044, "structure_from_learned_potential": {"lattice_angstrom": [[9.567, 5.524, 0.0], [-9.567, 5.524, 0.0], [0.0, 0.0, 45.669]], "sites_fractional": [["Ga", 0.0043, 0.4958, 0.6132], ["Ga", 0.1775, 0.8316, 0.6147], ["Ga", 0.0039, 0.9983, 0.6135], ["Ga", 0.1691, 0.3291, 0.6139], ["Ga", 0.3457, 0.6648, 0.6163], ["Ga", 0.3304, 0.1648, 0.6164], ["Ga", 0.5054, 0.4975, 0.6136], ["Ga", 0.6749, 0.8334, 0.6146], ["Ga", 0.5068, 0.0007, 0.6129], ["Ga", 0.6659, 0.3287, 0.6136], ["Ga", 0.8467, 0.6689, 0.6151], ["Ga", 0.8359, 0.1654, 0.6119], ["N", 0.1746, 0.6626, 0.601], ["N", 0.3385, 0.0013, 0.6014], ["N", 0.1682, 0.1645, 0.5995], ["N", 0.3367, 0.4976, 0.6009], ["N", 0.5065, 0.8327, 0.6004], ["N", 0.4992, 0.3286, 0.6003], ["N", 0.676, 0.6652, 0.6006], ["N", 0.8367, 0.9996, 0.5997], ["N", 0.6694, 0.1653, 0.5989], ["N", 0.836, 0.497, 0.6013], ["N", 0.0112, 0.8338, 0.5998], ["N", 0.0033, 0.3318, 0.5993], ["Ga", 0.1683, 0.6664, 0.5579], ["Ga", 0.3336, 0.0007, 0.558], ["Ga", 0.1671, 0.1664, 0.5574], ["Ga", 0.3335, 0.5, 0.5578], ["Ga", 0.5008, 0.8328, 0.5576], ["Ga", 0.499, 0.3322, 0.5577], ["Ga", 0.6682, 0.6665, 0.5578], ["Ga", 0.8336, 0.9996, 0.5572], ["Ga", 0.6667, 0.1665, 0.5567], ["Ga", 0.8334, 0.4999, 0.5578], ["Ga", 0.0016, 0.8334, 0.5575], ["Ga", 0.0006, 0.3332, 0.5569], ["N", 0.0, 0.5, 0.5435], ["N", 0.1667, 0.8333, 0.5435], ["N", 0.0, 0.0, 0.5435], ["N", 0.1667, 0.3333, 0.5435], ["N", 0.3333, 0.6667, 0.5435], ["N", 0.3333, 0.1667, 0.5435], ["N", 0.5, 0.5, 0.5435], ["N", 0.6667, 0.8333, 0.5435], ["N", 0.5, 0.0, 0.5435], ["N", 0.6667, 0.3333, 0.5435], ["N", 0.8333, 0.6667, 0.5435], ["N", 0.8333, 0.1667, 0.5435], ["Ga", 0.0, 0.5, 0.5006], ["Ga", 0.1667, 0.8333, 0.5006], ["Ga", 0.0, 0.0, 0.5006], ["Ga", 0.1667, 0.3333, 0.5006], ["Ga", 0.3333, 0.6667, 0.5006], ["Ga", 0.3333, 0.1667, 0.5006], ["Ga", 0.5, 0.5, 0.5006], ["Ga", 0.6667, 0.8333, 0.5006], ["Ga", 0.5, 0.0, 0.5006], ["Ga", 0.6667, 0.3333, 0.5006], ["Ga", 0.8333, 0.6667, 0.5006], ["Ga", 0.8333, 0.1667, 0.5006], ["N", 0.1667, 0.6667, 0.4866], ["N", 0.3333, 1.0, 0.4866], ["N", 0.1667, 0.1667, 0.4866], ["N", 0.3333, 0.5, 0.4866], ["N", 0.5, 0.8333, 0.4866], ["N", 0.5, 0.3333, 0.4866], ["N", 0.6667, 0.6667, 0.4866], ["N", 0.8333, 1.0, 0.4866], ["N", 0.6667, 0.1667, 0.4866], ["N", 0.8333, 0.5, 0.4866], ["N", 0.0, 0.8333, 0.4866], ["N", 1.0, 0.3333, 0.4866], ["Ga", 0.1667, 0.6667, 0.4438], ["Ga", 0.3333, 1.0, 0.4438], ["Ga", 0.1667, 0.1667, 0.4438], ["Ga", 0.3333, 0.5, 0.4438], ["Ga", 0.5, 0.8333, 0.4438], ["Ga", 0.5, 0.3333, 0.4438], ["Ga", 0.6667, 0.6667, 0.4438], ["Ga", 0.8333, 1.0, 0.4438], ["Ga", 0.6667, 0.1667, 0.4438], ["Ga", 0.8333, 0.5, 0.4438], ["Ga", 0.0, 0.8333, 0.4438], ["Ga", 1.0, 0.3333, 0.4438], ["N", 0.0, 0.5, 0.4297], ["N", 0.1667, 0.8333, 0.4297], ["N", 0.0, 0.0, 0.4297], ["N", 0.1667, 0.3333, 0.4297], ["N", 0.3333, 0.6667, 0.4297], ["N", 0.3333, 0.1667, 0.4297], ["N", 0.5, 0.5, 0.4297], ["N", 0.6667, 0.8333, 0.4297], ["N", 0.5, 0.0, 0.4297], ["N", 0.6667, 0.3333, 0.4297], ["N", 0.8333, 0.6667, 0.4297], ["N", 0.8333, 0.1667, 0.4297], ["Ga", 0.0, 0.5, 0.3869], ["Ga", 0.1667, 0.8333, 0.3869], ["Ga", 0.0, 0.0, 0.3869], ["Ga", 0.1667, 0.3333, 0.3869], ["Ga", 0.3333, 0.6667, 0.3869], ["Ga", 0.3333, 0.1667, 0.3869], ["Ga", 0.5, 0.5, 0.3869], ["Ga", 0.6667, 0.8333, 0.3869], ["Ga", 0.5, 0.0, 0.3869], ["Ga", 0.6667, 0.3333, 0.3869], ["Ga", 0.8333, 0.6667, 0.3869], ["Ga", 0.8333, 0.1667, 0.3869], ["N", 0.1667, 0.6667, 0.3729], ["N", 0.3333, 1.0, 0.3729], ["N", 0.1667, 0.1667, 0.3729], ["N", 0.3333, 0.5, 0.3729], ["N", 0.5, 0.8333, 0.3729], ["N", 0.5, 0.3333, 0.3729], ["N", 0.6667, 0.6667, 0.3729], ["N", 0.8333, 1.0, 0.3729], ["N", 0.6667, 0.1667, 0.3729], ["N", 0.8333, 0.5, 0.3729], ["N", 0.0, 0.8333, 0.3729], ["N", 1.0, 0.3333, 0.3729], ["H", 0.3333, 1.0, 0.3505], ["H", 0.1667, 0.1667, 0.3505], ["H", 0.3333, 0.5, 0.3505], ["H", 0.5, 0.8333, 0.3505], ["H", 0.6667, 0.6667, 0.3505], ["H", 0.6667, 0.1667, 0.3505], ["H", 0.8333, 0.5, 0.3505], ["H", 0.0, 0.8333, 0.3505], ["H", 1.0, 0.3333, 0.3505], ["Ga", 0.9998, 0.5042, 0.9997], ["Ga", 0.163, 0.8354, 0.0009], ["Ga", 0.9889, 0.0017, 0.0003], ["Ga", 0.1629, 0.334, 0.001], ["Ga", 0.3297, 0.6676, 0.0016], ["Ga", 0.3306, 0.1661, 0.0007], ["Ga", 0.502, 0.5029, 0.0006], ["Ga", 0.6597, 0.8324, 0.0007], ["Ga", 0.4952, 0.9996, 0.0011], ["Ga", 0.6682, 0.3372, 0.0005], ["Ga", 0.8334, 0.6706, 0.9993], ["Ga", 0.8234, 0.1628, 0.9961], ["N", 0.1642, 0.6698, 0.015], ["N", 0.331, 0.0008, 0.0143], ["N", 0.1612, 0.1648, 0.0139], ["N", 0.3311, 0.5011, 0.0144], ["N", 0.4955, 0.8346, 0.015], ["N", 0.4995, 0.3324, 0.0145], ["N", 0.6676, 0.67, 0.0139], ["N", 0.825, 0.0026, 0.014], ["N", 0.663, 0.166, 0.0135], ["N", 0.8329, 0.5046, 0.014], ["N", 0.9965, 0.8376, 0.0142], ["N", 0.9915, 0.3299, 0.0119], ["Ga", 0.1664, 0.6671, 0.0572], ["Ga", 0.3331, 0.0, 0.0571], ["Ga", 0.1659, 0.166, 0.0568], ["Ga", 0.3333, 0.5002, 0.057], ["Ga", 0.4996, 0.8336, 0.0573], ["Ga", 0.5003, 0.3331, 0.0569], ["Ga", 0.6673, 0.6672, 0.0567], ["Ga", 0.8323, 0.0009, 0.0566], ["Ga", 0.6671, 0.1666, 0.0565], ["Ga", 0.8335, 0.5011, 0.0567], ["Ga", 0.9994, 0.8338, 0.0568], ["Ga", 0.998, 0.3323, 0.0559], ["N", 0.0, 0.5, 0.0709], ["N", 0.1667, 0.8333, 0.0709], ["N", 0.0, 0.0, 0.0709], ["N", 0.1667, 0.3333, 0.0709], ["N", 0.3333, 0.6667, 0.0709], ["N", 0.3333, 0.1667, 0.0709], ["N", 0.5, 0.5, 0.0709], ["N", 0.6667, 0.8333, 0.0709], ["N", 0.5, 0.0, 0.0709], ["N", 0.6667, 0.3333, 0.0709], ["N", 0.8333, 0.6667, 0.0709], ["N", 0.8333, 0.1667, 0.0709], ["Ga", 0.0, 0.5, 0.1137], ["Ga", 0.1667, 0.8333, 0.1137], ["Ga", 0.0, 0.0, 0.1137], ["Ga", 0.1667, 0.3333, 0.1137], ["Ga", 0.3333, 0.6667, 0.1137], ["Ga", 0.3333, 0.1667, 0.1137], ["Ga", 0.5, 0.5, 0.1137], ["Ga", 0.6667, 0.8333, 0.1137], ["Ga", 0.5, 0.0, 0.1137], ["Ga", 0.6667, 0.3333, 0.1137], ["Ga", 0.8333, 0.6667, 0.1137], ["Ga", 0.8333, 0.1667, 0.1137], ["N", 0.1667, 0.6667, 0.1278], ["N", 0.3333, 1.0, 0.1278], ["N", 0.1667, 0.1667, 0.1278], ["N", 0.3333, 0.5, 0.1278], ["N", 0.5, 0.8333, 0.1278], ["N", 0.5, 0.3333, 0.1278], ["N", 0.6667, 0.6667, 0.1278], ["N", 0.8333, 1.0, 0.1278], ["N", 0.6667, 0.1667, 0.1278], ["N", 0.8333, 0.5, 0.1278], ["N", 0.0, 0.8333, 0.1278], ["N", 1.0, 0.3333, 0.1278], ["Ga", 0.1667, 0.6667, 0.1706], ["Ga", 0.3333, 1.0, 0.1706], ["Ga", 0.1667, 0.1667, 0.1706], ["Ga", 0.3333, 0.5, 0.1706], ["Ga", 0.5, 0.8333, 0.1706], ["Ga", 0.5, 0.3333, 0.1706], ["Ga", 0.6667, 0.6667, 0.1706], ["Ga", 0.8333, 1.0, 0.1706], ["Ga", 0.6667, 0.1667, 0.1706], ["Ga", 0.8333, 0.5, 0.1706], ["Ga", 0.0, 0.8333, 0.1706], ["Ga", 1.0, 0.3333, 0.1706], ["N", 0.0, 0.5, 0.1846], ["N", 0.1667, 0.8333, 0.1846], ["N", 0.0, 0.0, 0.1846], ["N", 0.1667, 0.3333, 0.1846], ["N", 0.3333, 0.6667, 0.1846], ["N", 0.3333, 0.1667, 0.1846], ["N", 0.5, 0.5, 0.1846], ["N", 0.6667, 0.8333, 0.1846], ["N", 0.5, 0.0, 0.1846], ["N", 0.6667, 0.3333, 0.1846], ["N", 0.8333, 0.6667, 0.1846], ["N", 0.8333, 0.1667, 0.1846], ["Ga", 0.0, 0.5, 0.2275], ["Ga", 0.1667, 0.8333, 0.2275], ["Ga", 0.0, 0.0, 0.2275], ["Ga", 0.1667, 0.3333, 0.2275], ["Ga", 0.3333, 0.6667, 0.2275], ["Ga", 0.3333, 0.1667, 0.2275], ["Ga", 0.5, 0.5, 0.2275], ["Ga", 0.6667, 0.8333, 0.2275], ["Ga", 0.5, 0.0, 0.2275], ["Ga", 0.6667, 0.3333, 0.2275], ["Ga", 0.8333, 0.6667, 0.2275], ["Ga", 0.8333, 0.1667, 0.2275], ["N", 0.1667, 0.6667, 0.2415], ["N", 0.3333, 1.0, 0.2415], ["N", 0.1667, 0.1667, 0.2415], ["N", 0.3333, 0.5, 0.2415], ["N", 0.5, 0.8333, 0.2415], ["N", 0.5, 0.3333, 0.2415], ["N", 0.6667, 0.6667, 0.2415], ["N", 0.8333, 1.0, 0.2415], ["N", 0.6667, 0.1667, 0.2415], ["N", 0.8333, 0.5, 0.2415], ["N", 0.0, 0.8333, 0.2415], ["N", 1.0, 0.3333, 0.2415], ["H", 0.3333, 1.0, 0.2638], ["H", 0.1667, 0.1667, 0.2638], ["H", 0.3333, 0.5, 0.2638], ["H", 0.5, 0.8333, 0.2638], ["H", 0.6667, 0.6667, 0.2638], ["H", 0.6667, 0.1667, 0.2638], ["H", 0.8333, 0.5, 0.2638], ["H", 0.0, 0.8333, 0.2638], ["H", 1.0, 0.3333, 0.2638], ["O", 0.707, 0.2011, 0.7063], ["O", 0.7764, 0.009, 0.7341], ["O", 0.5025, 0.7673, 0.8058], ["O", 0.5026, 0.4836, 0.9617], ["Al", 0.9993, 0.8578, 0.9468], ["Al", 0.0726, 0.5324, 0.8862], ["Al", 0.5767, 0.3422, 0.8857], ["O", 0.7803, 0.2735, 0.8134], ["Al", 0.9288, 0.6064, 0.7792], ["Al", 0.993, 0.327, 0.6677], ["Al", 0.7132, 0.6924, 0.883], ["O", 0.4849, 0.5971, 0.7096], ["Al", 0.1035, 0.7291, 0.7393], ["Al", 0.4499, 0.8987, 0.7986], ["Al", 0.1377, 0.2096, 0.7771], ["O", 0.6175, 0.9203, 0.913], ["O", 0.8987, 0.4129, 0.8786], ["Al", 0.854, 0.1553, 0.811], ["O", 0.567, 0.3589, 0.8114], ["O", 0.6636, 0.435, 0.7154], ["Al", 0.1301, 0.9561, 0.7702], ["O", 0.9913, 0.7695, 0.7619], ["O", 0.5235, 0.0646, 0.8155], ["Al", 0.4061, 0.9844, 0.7323], ["Al", 0.8721, 0.9188, 0.7394], ["Al", 0.4527, 0.0701, 0.8506], ["Y", 0.5537, 0.8113, 0.738], ["O", 0.3492, 0.1412, 0.8361], ["O", 0.3331, 0.1783, 0.9599], ["O", 0.233, 0.9028, 0.7464], ["Al", 0.3833, 0.8377, 0.6698], ["O", 0.1809, 0.661, 0.8598], ["O", 0.3294, 0.8035, 0.9165], ["Al", 0.7757, 0.9547, 0.9376], ["O", 0.7165, 0.3333, 0.9614], ["O", 0.2724, 0.1491, 0.7685], ["Al", 0.4823, 0.8404, 0.9422], ["O", 0.3177, 0.982, 0.8781], ["O", 0.9798, 0.6394, 0.8166], ["O", 0.6841, 0.8068, 0.8565], ["Al", 0.8417, 0.1846, 0.7244], ["Al", 0.6122, 0.2348, 0.7992], ["O", 0.4523, 0.5001, 0.81], ["O", 0.9996, 0.1927, 0.9072], ["Al", 0.5641, 0.8214, 0.8798], ["Al", 0.362, 0.468, 0.7369], ["O", 0.1634, 0.501, 0.9155], ["Al", 0.6533, 0.5903, 0.7249], ["O", 0.9872, 0.9831, 0.6529], ["O", 0.8142, 0.8491, 0.9085], ["O", 0.6958, 0.5241, 0.8948], ["O", 0.3327, 0.3104, 0.7162], ["O", 0.552, 0.2185, 0.9159], ["Al", 0.1771, 0.646, 0.938], ["O", 0.1902, 0.3686, 0.7552], ["O", 0.3883, 0.6187, 0.7583], ["O", 0.0526, 0.6489, 0.9109], ["O", 0.3035, 0.1709, 0.656], ["O", 0.897, 0.7719, 0.8634], ["Al", 0.5578, 0.6572, 0.6724], ["Al", 0.1704, 0.0786, 0.8324], ["Al", 0.9744, 0.9234, 0.8867], ["O", 0.6961, 0.8155, 0.6541], ["Al", 0.1377, 0.3339, 0.9243], ["O", 0.9549, 0.9289, 0.7056], ["O", 0.5215, 0.0007, 0.6546], ["O", 0.4073, 0.698, 0.6566], ["O", 0.332, 0.6993, 0.9618], ["O", 0.0719, 0.9253, 0.8114], ["O", 0.1934, 0.3896, 0.8672], ["O", 0.0565, 0.6628, 0.7057], ["O", 0.4877, 0.9415, 0.7613], ["Al", 0.667, 0.1624, 0.6689], ["O", 0.4525, 0.3752, 0.8655], ["O", 0.0892, 0.9392, 0.9142], ["Al", 0.1554, 0.6588, 0.8206], ["O", 0.5012, 0.6366, 0.8888], ["O", 0.9977, 0.2471, 0.7887], ["O", 0.5734, 0.2332, 0.7615], ["O", 0.8921, 0.1923, 0.8496], ["O", 0.1296, 0.3081, 0.6532], ["Al", 0.0412, 0.6614, 0.6692], ["Y", 0.489, 0.3203, 0.681], ["Al", 0.6764, 0.8117, 0.8177], ["O", 0.7475, 0.6931, 0.8091], ["Al", 0.4186, 0.2476, 0.7447], ["O", 0.1872, 0.5303, 0.8041], ["O", 0.6348, 0.2888, 0.6532], ["O", 0.8645, 0.6884, 0.9582], ["Al", 0.7238, 0.3485, 0.7394], ["O", 0.4189, 0.8666, 0.707], ["O", 0.2767, 0.8205, 0.8085], ["Al", 0.3645, 0.4571, 0.8826], ["O", 0.7197, 0.6813, 0.6915], ["O", 0.424, 0.1365, 0.7159], ["O", 0.2103, 0.2376, 0.8147], ["Y", 0.8465, 0.5192, 0.931], ["O", 0.9899, 0.2475, 0.7014], ["O", 0.7676, 0.9796, 0.8048], ["Al", 0.3535, 0.3416, 0.9499], ["O", 0.7582, 0.495, 0.7704], ["Al", 0.3682, 0.5892, 0.7961], ["Al", 0.7964, 0.2852, 0.8533], ["Y", 0.3136, 0.0177, 0.9269], ["O", 0.8745, 0.3256, 0.749], ["O", 0.5091, 0.4555, 0.7555], ["O", 0.9336, 0.9674, 0.9602], ["Al", 0.0621, 0.4148, 0.7705], ["O", 0.1558, 0.8635, 0.9611], ["O", 0.0108, 0.4928, 0.6554], ["O", 0.3064, 0.3491, 0.9141], ["O", 0.7199, 0.7477, 0.7472], ["O", 0.0601, 0.5795, 0.7631], ["Al", 0.8614, 0.8267, 0.6733], ["O", 0.6297, 0.8355, 0.9611], ["O", 0.8279, 0.1965, 0.6523], ["Y", 0.1236, 0.1435, 0.6856], ["O", 0.0198, 0.031, 0.7618], ["O", 0.6168, 0.2331, 0.8619], ["O", 0.9159, 0.7035, 0.6542], ["Al", 0.6157, 0.514, 0.7901], ["O", 0.0259, 0.5362, 0.9606], ["O", 0.7781, 0.1212, 0.9542], ["O", 0.1876, 0.33, 0.9612], ["O", 0.494, 0.0066, 0.9576], ["O", 0.4686, 0.8841, 0.861], ["O", 0.0612, 0.0683, 0.8622], ["Al", 0.9239, 0.7639, 0.8256], ["Al", 0.3049, 0.8177, 0.8782], ["Al", 0.4014, 0.3256, 0.8268], ["O", 0.5069, 0.4987, 0.6537], ["Al", 0.043, 0.2209, 0.8698], ["Al", 0.6432, 0.1698, 0.9436], ["O", 0.2124, 0.798, 0.655]]}, "structure_after_r2scan": {"lattice_angstrom": [[9.567, 5.524, 0.0], [-9.567, 5.524, 0.0], [0.0, 0.0, 45.669]], "sites_fractional": [["Ga", 0.0046, 0.4972, 0.6133], ["Ga", 0.1777, 0.8331, 0.6147], ["Ga", 0.004, 0.9994, 0.6136], ["Ga", 0.169, 0.3303, 0.6142], ["Ga", 0.3457, 0.6663, 0.6165], ["Ga", 0.3303, 0.1661, 0.6164], ["Ga", 0.5058, 0.4991, 0.6137], ["Ga", 0.675, 0.8346, 0.6146], ["Ga", 0.5069, 0.0015, 0.613], ["Ga", 0.6657, 0.3297, 0.6137], ["Ga", 0.8468, 0.6701, 0.6151], ["Ga", 0.8359, 0.1668, 0.612], ["N", 0.1749, 0.664, 0.601], ["N", 0.3389, 0.0025, 0.6014], ["N", 0.1682, 0.166, 0.5996], ["N", 0.3369, 0.499, 0.601], ["N", 0.5066, 0.8337, 0.6003], ["N", 0.4995, 0.3301, 0.6003], ["N", 0.6765, 0.6666, 0.6006], ["N", 0.8369, 0.001, 0.5997], ["N", 0.6695, 0.1664, 0.5989], ["N", 0.8363, 0.4981, 0.6013], ["N", 0.0116, 0.8348, 0.5998], ["N", 0.0034, 0.333, 0.5993], ["Ga", 0.1684, 0.6666, 0.5579], ["Ga", 0.3336, 0.0009, 0.5581], ["Ga", 0.167, 0.1667, 0.5575], ["Ga", 0.3334, 0.5002, 0.558], ["Ga", 0.5008, 0.833, 0.5577], ["Ga", 0.4991, 0.3325, 0.5578], ["Ga", 0.6683, 0.6667, 0.5579], ["Ga", 0.8335, 0.9998, 0.5573], ["Ga", 0.6667, 0.1666, 0.5568], ["Ga", 0.8334, 0.5001, 0.5579], ["Ga", 0.0016, 0.8336, 0.5575], ["Ga", 0.0008, 0.3335, 0.557], ["N", 0.0, 0.5, 0.5435], ["N", 0.1667, 0.8333, 0.5435], ["N", 0.0, 0.0, 0.5435], ["N", 0.1667, 0.3333, 0.5435], ["N", 0.3333, 0.6667, 0.5435], ["N", 0.3333, 0.1667, 0.5435], ["N", 0.5, 0.5, 0.5435], ["N", 0.6667, 0.8333, 0.5435], ["N", 0.5, 0.0, 0.5435], ["N", 0.6667, 0.3333, 0.5435], ["N", 0.8333, 0.6667, 0.5435], ["N", 0.8333, 0.1667, 0.5435], ["Ga", 0.0, 0.5, 0.5006], ["Ga", 0.1667, 0.8333, 0.5006], ["Ga", 0.0, 0.0, 0.5006], ["Ga", 0.1667, 0.3333, 0.5006], ["Ga", 0.3333, 0.6667, 0.5006], ["Ga", 0.3333, 0.1667, 0.5006], ["Ga", 0.5, 0.5, 0.5006], ["Ga", 0.6667, 0.8333, 0.5006], ["Ga", 0.5, 0.0, 0.5006], ["Ga", 0.6667, 0.3333, 0.5006], ["Ga", 0.8333, 0.6667, 0.5006], ["Ga", 0.8333, 0.1667, 0.5006], ["N", 0.1667, 0.6667, 0.4866], ["N", 0.3333, 1.0, 0.4866], ["N", 0.1667, 0.1667, 0.4866], ["N", 0.3333, 0.5, 0.4866], ["N", 0.5, 0.8333, 0.4866], ["N", 0.5, 0.3333, 0.4866], ["N", 0.6667, 0.6667, 0.4866], ["N", 0.8333, 1.0, 0.4866], ["N", 0.6667, 0.1667, 0.4866], ["N", 0.8333, 0.5, 0.4866], ["N", 0.0, 0.8333, 0.4866], ["N", 1.0, 0.3333, 0.4866], ["Ga", 0.1667, 0.6667, 0.4438], ["Ga", 0.3333, 1.0, 0.4438], ["Ga", 0.1667, 0.1667, 0.4438], ["Ga", 0.3333, 0.5, 0.4438], ["Ga", 0.5, 0.8333, 0.4438], ["Ga", 0.5, 0.3333, 0.4438], ["Ga", 0.6667, 0.6667, 0.4438], ["Ga", 0.8333, 1.0, 0.4438], ["Ga", 0.6667, 0.1667, 0.4438], ["Ga", 0.8333, 0.5, 0.4438], ["Ga", 0.0, 0.8333, 0.4438], ["Ga", 1.0, 0.3333, 0.4438], ["N", 0.0, 0.5, 0.4297], ["N", 0.1667, 0.8333, 0.4297], ["N", 0.0, 0.0, 0.4297], ["N", 0.1667, 0.3333, 0.4297], ["N", 0.3333, 0.6667, 0.4297], ["N", 0.3333, 0.1667, 0.4297], ["N", 0.5, 0.5, 0.4297], ["N", 0.6667, 0.8333, 0.4297], ["N", 0.5, 0.0, 0.4297], ["N", 0.6667, 0.3333, 0.4297], ["N", 0.8333, 0.6667, 0.4297], ["N", 0.8333, 0.1667, 0.4297], ["Ga", 0.0, 0.5, 0.3869], ["Ga", 0.1667, 0.8333, 0.3869], ["Ga", 0.0, 0.0, 0.3869], ["Ga", 0.1667, 0.3333, 0.3869], ["Ga", 0.3333, 0.6667, 0.3869], ["Ga", 0.3333, 0.1667, 0.3869], ["Ga", 0.5, 0.5, 0.3869], ["Ga", 0.6667, 0.8333, 0.3869], ["Ga", 0.5, 0.0, 0.3869], ["Ga", 0.6667, 0.3333, 0.3869], ["Ga", 0.8333, 0.6667, 0.3869], ["Ga", 0.8333, 0.1667, 0.3869], ["N", 0.1667, 0.6667, 0.3729], ["N", 0.3333, 1.0, 0.3729], ["N", 0.1667, 0.1667, 0.3729], ["N", 0.3333, 0.5, 0.3729], ["N", 0.5, 0.8333, 0.3729], ["N", 0.5, 0.3333, 0.3729], ["N", 0.6667, 0.6667, 0.3729], ["N", 0.8333, 1.0, 0.3729], ["N", 0.6667, 0.1667, 0.3729], ["N", 0.8333, 0.5, 0.3729], ["N", 0.0, 0.8333, 0.3729], ["N", 1.0, 0.3333, 0.3729], ["H", 0.3333, 1.0, 0.3505], ["H", 0.1667, 0.1667, 0.3505], ["H", 0.3333, 0.5, 0.3505], ["H", 0.5, 0.8333, 0.3505], ["H", 0.6667, 0.6667, 0.3505], ["H", 0.6667, 0.1667, 0.3505], ["H", 0.8333, 0.5, 0.3505], ["H", 0.0, 0.8333, 0.3505], ["H", 1.0, 0.3333, 0.3505], ["Ga", 0.9982, 0.5031, 1.0], ["Ga", 0.1618, 0.8348, 0.0007], ["Ga", 0.9875, 0.0005, 1.0], ["Ga", 0.1615, 0.334, 0.0006], ["Ga", 0.3279, 0.6667, 0.0014], ["Ga", 0.3294, 0.166, 0.0005], ["Ga", 0.501, 0.5019, 0.0007], ["Ga", 0.6577, 0.8311, 0.0007], ["Ga", 0.4939, 0.9986, 0.001], ["Ga", 0.6668, 0.335, 0.0012], ["Ga", 0.8323, 0.6704, 0.9996], ["Ga", 0.822, 0.1613, 0.9961], ["N", 0.1631, 0.6695, 0.0151], ["N", 0.3299, 0.0006, 0.0141], ["N", 0.1599, 0.1646, 0.0136], ["N", 0.3302, 0.5006, 0.0143], ["N", 0.4938, 0.8338, 0.0151], ["N", 0.4983, 0.3313, 0.0147], ["N", 0.6663, 0.6693, 0.014], ["N", 0.8239, 0.0013, 0.014], ["N", 0.6619, 0.1639, 0.0138], ["N", 0.8316, 0.504, 0.0142], ["N", 0.996, 0.8375, 0.0143], ["N", 0.9905, 0.329, 0.012], ["Ga", 0.1663, 0.6672, 0.0571], ["Ga", 0.3331, 0.0002, 0.057], ["Ga", 0.1656, 0.166, 0.0566], ["Ga", 0.3331, 0.5002, 0.0569], ["Ga", 0.4993, 0.8335, 0.0573], ["Ga", 0.5, 0.3329, 0.057], ["Ga", 0.6671, 0.6671, 0.0568], ["Ga", 0.8322, 0.0009, 0.0565], ["Ga", 0.6668, 0.1661, 0.0566], ["Ga", 0.8334, 0.5011, 0.0568], ["Ga", 0.9993, 0.8339, 0.0568], ["Ga", 0.9978, 0.332, 0.0559], ["N", 0.0, 0.5, 0.0709], ["N", 0.1667, 0.8333, 0.0709], ["N", 0.0, 0.0, 0.0709], ["N", 0.1667, 0.3333, 0.0709], ["N", 0.3333, 0.6667, 0.0709], ["N", 0.3333, 0.1667, 0.0709], ["N", 0.5, 0.5, 0.0709], ["N", 0.6667, 0.8333, 0.0709], ["N", 0.5, 0.0, 0.0709], ["N", 0.6667, 0.3333, 0.0709], ["N", 0.8333, 0.6667, 0.0709], ["N", 0.8333, 0.1667, 0.0709], ["Ga", 0.0, 0.5, 0.1137], ["Ga", 0.1667, 0.8333, 0.1137], ["Ga", 0.0, 0.0, 0.1137], ["Ga", 0.1667, 0.3333, 0.1137], ["Ga", 0.3333, 0.6667, 0.1137], ["Ga", 0.3333, 0.1667, 0.1137], ["Ga", 0.5, 0.5, 0.1137], ["Ga", 0.6667, 0.8333, 0.1137], ["Ga", 0.5, 0.0, 0.1137], ["Ga", 0.6667, 0.3333, 0.1137], ["Ga", 0.8333, 0.6667, 0.1137], ["Ga", 0.8333, 0.1667, 0.1137], ["N", 0.1667, 0.6667, 0.1278], ["N", 0.3333, 1.0, 0.1278], ["N", 0.1667, 0.1667, 0.1278], ["N", 0.3333, 0.5, 0.1278], ["N", 0.5, 0.8333, 0.1278], ["N", 0.5, 0.3333, 0.1278], ["N", 0.6667, 0.6667, 0.1278], ["N", 0.8333, 1.0, 0.1278], ["N", 0.6667, 0.1667, 0.1278], ["N", 0.8333, 0.5, 0.1278], ["N", 0.0, 0.8333, 0.1278], ["N", 1.0, 0.3333, 0.1278], ["Ga", 0.1667, 0.6667, 0.1706], ["Ga", 0.3333, 1.0, 0.1706], ["Ga", 0.1667, 0.1667, 0.1706], ["Ga", 0.3333, 0.5, 0.1706], ["Ga", 0.5, 0.8333, 0.1706], ["Ga", 0.5, 0.3333, 0.1706], ["Ga", 0.6667, 0.6667, 0.1706], ["Ga", 0.8333, 1.0, 0.1706], ["Ga", 0.6667, 0.1667, 0.1706], ["Ga", 0.8333, 0.5, 0.1706], ["Ga", 0.0, 0.8333, 0.1706], ["Ga", 1.0, 0.3333, 0.1706], ["N", 0.0, 0.5, 0.1846], ["N", 0.1667, 0.8333, 0.1846], ["N", 0.0, 0.0, 0.1846], ["N", 0.1667, 0.3333, 0.1846], ["N", 0.3333, 0.6667, 0.1846], ["N", 0.3333, 0.1667, 0.1846], ["N", 0.5, 0.5, 0.1846], ["N", 0.6667, 0.8333, 0.1846], ["N", 0.5, 0.0, 0.1846], ["N", 0.6667, 0.3333, 0.1846], ["N", 0.8333, 0.6667, 0.1846], ["N", 0.8333, 0.1667, 0.1846], ["Ga", 0.0, 0.5, 0.2275], ["Ga", 0.1667, 0.8333, 0.2275], ["Ga", 0.0, 0.0, 0.2275], ["Ga", 0.1667, 0.3333, 0.2275], ["Ga", 0.3333, 0.6667, 0.2275], ["Ga", 0.3333, 0.1667, 0.2275], ["Ga", 0.5, 0.5, 0.2275], ["Ga", 0.6667, 0.8333, 0.2275], ["Ga", 0.5, 0.0, 0.2275], ["Ga", 0.6667, 0.3333, 0.2275], ["Ga", 0.8333, 0.6667, 0.2275], ["Ga", 0.8333, 0.1667, 0.2275], ["N", 0.1667, 0.6667, 0.2415], ["N", 0.3333, 1.0, 0.2415], ["N", 0.1667, 0.1667, 0.2415], ["N", 0.3333, 0.5, 0.2415], ["N", 0.5, 0.8333, 0.2415], ["N", 0.5, 0.3333, 0.2415], ["N", 0.6667, 0.6667, 0.2415], ["N", 0.8333, 1.0, 0.2415], ["N", 0.6667, 0.1667, 0.2415], ["N", 0.8333, 0.5, 0.2415], ["N", 0.0, 0.8333, 0.2415], ["N", 1.0, 0.3333, 0.2415], ["H", 0.3333, 1.0, 0.2638], ["H", 0.1667, 0.1667, 0.2638], ["H", 0.3333, 0.5, 0.2638], ["H", 0.5, 0.8333, 0.2638], ["H", 0.6667, 0.6667, 0.2638], ["H", 0.6667, 0.1667, 0.2638], ["H", 0.8333, 0.5, 0.2638], ["H", 0.0, 0.8333, 0.2638], ["H", 1.0, 0.3333, 0.2638], ["O", 0.7033, 0.2019, 0.7061], ["O", 0.7713, 0.0091, 0.7336], ["O", 0.5, 0.7672, 0.8053], ["O", 0.5026, 0.4818, 0.9619], ["Al", 0.9965, 0.8548, 0.9461], ["Al", 0.0584, 0.5421, 0.887], ["Al", 0.5805, 0.3432, 0.8858], ["O", 0.7744, 0.2717, 0.813], ["Al", 0.9241, 0.6045, 0.7788], ["Al", 0.9915, 0.3284, 0.668], ["Al", 0.7124, 0.6894, 0.8831], ["O", 0.4841, 0.5989, 0.7098], ["Al", 0.1022, 0.7293, 0.7395], ["Al", 0.445, 0.8976, 0.7992], ["Al", 0.1318, 0.2086, 0.7763], ["O", 0.6124, 0.9142, 0.9131], ["O", 0.8894, 0.4166, 0.8783], ["Al", 0.8516, 0.1567, 0.8108], ["O", 0.5584, 0.3546, 0.811], ["O", 0.6606, 0.4369, 0.7157], ["Al", 0.1244, 0.9547, 0.7699], ["O", 0.9872, 0.7674, 0.7614], ["O", 0.5159, 0.0644, 0.8156], ["Al", 0.4037, 0.9863, 0.7327], ["Al", 0.8672, 0.9197, 0.7391], ["Al", 0.4478, 0.0792, 0.85], ["Y", 0.5492, 0.8117, 0.7388], ["O", 0.3383, 0.1406, 0.8364], ["O", 0.3306, 0.1783, 0.9597], ["O", 0.2301, 0.9032, 0.7467], ["Al", 0.3831, 0.8396, 0.6702], ["O", 0.1696, 0.6637, 0.8604], ["O", 0.3229, 0.8021, 0.9166], ["Al", 0.7704, 0.9483, 0.9378], ["O", 0.7142, 0.3281, 0.9625], ["O", 0.2657, 0.1481, 0.7677], ["Al", 0.4773, 0.8375, 0.9421], ["O", 0.3267, 0.9846, 0.8784], ["O", 0.974, 0.6368, 0.8162], ["O", 0.6858, 0.8061, 0.8565], ["Al", 0.8369, 0.1855, 0.7243], ["Al", 0.6071, 0.2335, 0.7987], ["O", 0.4464, 0.4986, 0.8103], ["O", 0.0027, 0.2015, 0.9064], ["Al", 0.5632, 0.8145, 0.8799], ["Al", 0.3583, 0.4689, 0.737], ["O", 0.1552, 0.5055, 0.9141], ["Al", 0.6502, 0.5924, 0.725], ["O", 0.9866, 0.9844, 0.6529], ["O", 0.8129, 0.8472, 0.9088], ["O", 0.6962, 0.524, 0.8956], ["O", 0.3301, 0.3129, 0.7158], ["O", 0.5574, 0.2214, 0.9161], ["Al", 0.1706, 0.648, 0.9383], ["O", 0.1855, 0.3683, 0.7547], ["O", 0.3827, 0.6178, 0.7585], ["O", 0.0407, 0.6528, 0.9127], ["O", 0.3026, 0.1733, 0.6558], ["O", 0.8959, 0.7692, 0.8636], ["Al", 0.558, 0.6591, 0.6727], ["Al", 0.1605, 0.0771, 0.8315], ["Al", 0.9713, 0.9225, 0.8864], ["O", 0.6958, 0.8165, 0.654], ["Al", 0.1394, 0.3426, 0.9234], ["O", 0.9527, 0.9307, 0.7056], ["O", 0.5215, 0.0016, 0.6546], ["O", 0.4071, 0.7002, 0.6568], ["O", 0.3273, 0.6977, 0.9617], ["O", 0.0648, 0.9221, 0.8111], ["O", 0.2036, 0.3851, 0.8656], ["O", 0.0614, 0.6668, 0.7055], ["O", 0.4842, 0.9428, 0.7619], ["Al", 0.6658, 0.1638, 0.669], ["O", 0.4566, 0.3734, 0.8656], ["O", 0.088, 0.9412, 0.9139], ["Al", 0.1498, 0.6579, 0.8209], ["O", 0.5074, 0.6328, 0.8891], ["O", 0.9922, 0.2466, 0.7878], ["O", 0.5674, 0.2312, 0.7611], ["O", 0.8949, 0.2002, 0.8492], ["O", 0.1281, 0.3097, 0.6534], ["Al", 0.0422, 0.6639, 0.6692], ["Y", 0.4873, 0.3211, 0.6812], ["Al", 0.6731, 0.8117, 0.8179], ["O", 0.7419, 0.6908, 0.8093], ["Al", 0.4133, 0.2478, 0.7445], ["O", 0.182, 0.5301, 0.8043], ["O", 0.6329, 0.2896, 0.6531], ["O", 0.8611, 0.6876, 0.9587], ["Al", 0.7194, 0.3506, 0.74], ["O", 0.4174, 0.8687, 0.7075], ["O", 0.2722, 0.8193, 0.8091], ["Al", 0.3696, 0.4556, 0.882], ["O", 0.7192, 0.683, 0.6917], ["O", 0.4185, 0.1363, 0.7157], ["O", 0.2028, 0.2357, 0.8138], ["Y", 0.8357, 0.5143, 0.9324], ["O", 0.9863, 0.2489, 0.7016], ["O", 0.7646, 0.9805, 0.8056], ["Al", 0.3517, 0.3425, 0.9498], ["O", 0.7528, 0.4921, 0.7707], ["Al", 0.3631, 0.5886, 0.7964], ["Al", 0.7943, 0.2875, 0.8527], ["Y", 0.3115, 0.0169, 0.9267], ["O", 0.8689, 0.3262, 0.7489], ["O", 0.5042, 0.4547, 0.7557], ["O", 0.9307, 0.9639, 0.9601], ["Al", 0.0579, 0.4145, 0.77], ["O", 0.1533, 0.8608, 0.9608], ["O", 0.0108, 0.4946, 0.6554], ["O", 0.3077, 0.3555, 0.9142], ["O", 0.7169, 0.7491, 0.7474], ["O", 0.0561, 0.5782, 0.7626], ["Al", 0.8609, 0.8283, 0.6735], ["O", 0.6249, 0.8318, 0.9613], ["O", 0.8271, 0.1987, 0.6522], ["Y", 0.1225, 0.1449, 0.6858], ["O", 0.0131, 0.0288, 0.7618], ["O", 0.6146, 0.2336, 0.8614], ["O", 0.9158, 0.7046, 0.6543], ["Al", 0.6094, 0.5118, 0.7903], ["O", 0.0216, 0.5342, 0.961], ["O", 0.7751, 0.117, 0.9542], ["O", 0.1873, 0.3352, 0.9607], ["O", 0.4919, 0.0052, 0.9576], ["O", 0.4626, 0.8643, 0.8604], ["O", 0.0536, 0.066, 0.8617], ["Al", 0.9184, 0.7609, 0.8255], ["Al", 0.3066, 0.8171, 0.8777], ["Al", 0.3942, 0.3249, 0.8268], ["O", 0.5075, 0.5009, 0.6537], ["Al", 0.0457, 0.2251, 0.869], ["Al", 0.6423, 0.1673, 0.9436], ["O", 0.213, 0.8004, 0.6548]]}, "definitions": "The barrier for holes is the channel's valence edge less the insulator's, and that for electrons is the insulator's conduction edge less the channel's. By our own rule, the glass's valence edge passes over one filled level for every 20 anions, which in oxides usually puts it 0.2 to 0.7 eV under the highest, and with nitrogen can put it further. Its conduction edge passes over up to as many empty levels that are spread over fewer than ten atoms.", "run_times": ["r²SCAN and HSE06 on the channel's crystal (4 atoms): 11 s on 16 vCPUs (Intel Xeon).", "melt, quench and vibrations of the glass with PET-MAD, 6 runs (120 atoms): 1,290 to 1,602 s each on 4 vCPUs (Intel Xeon).", "r²SCAN relaxation of the glass in the DFT code, 6 runs (120 atoms): 128 to 296 s each on 16 vCPUs (AMD EPYC, Intel Xeon).", "levels of the glass in the DFT code, once with HSE06 and twice with dielectric-dependent PBE0, 6 runs (120 atoms): 147 to 430 s each on 16 vCPUs (AMD EPYC, Intel Xeon).", "melt and quench of the insulator on the channel with PET-MAD, 10 runs (302 atoms): 955 to 2,778 s each on 16 vCPUs (AMD EPYC, Intel Xeon).", "r²SCAN relaxation of the stack in the DFT code, 10 runs (392 atoms): 277 to 527 s each on 16 vCPUs (AMD EPYC, Intel Xeon)."]}